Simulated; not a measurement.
{"formula": "ZnCrO3", "space_group": "C2/c", "property": "effective masses", "method": {"name": "r²SCAN+U without spin–orbit coupling or phonons, as the bare bands' conductivity masses, averaged over each edge's carriers at 300 K", "program": "The DFT code and BoltzTraP2 26.3.1"}, "notes": ["A carrier's mass is the harmonic mean over directions.", "The distance to the next band is the least at one k-point, among the states within 0.1 eV of the edge.", "A density-of-states mass is that of one band with both spins which would hold as many carriers.", "The moments are held in their order, which a real crystal may have lost at 300 K. Another order, even of nearly the same energy, can halve or double a heavy mass.", "These masses can depend strongly on the U, and with the same U two codes differed by a quarter in one of our tests. Real carriers in such a crystal may hop as small polarons, which are left out.", "Coordinates of k are in the reciprocal axes of the conventional cell.", "The remaining notes are on the crystal's structure and ground state.", "r²SCAN+U can choose the wrong magnetic order, or give one to a crystal that really has none."], "caution": "Some of these results are doubtful; see the notes after them.", "structure": {"cell": {"a": 9.694, "b": 8.497, "c": 5.152, "beta": 96.73}, "sites": [["Zn", "8f", 0.1969, 0.0963, 0.309], ["Cr", "4e", 0, 0.4031, 0.25], ["Cr", "4e", 0, 0.7696, 0.25], ["O", "8f", 0.1005, 0.415, 0.6093], ["O", "8f", 0.1032, 0.2602, 0.0982], ["O", "8f", 0.1291, 0.1007, 0.6488]], "relaxed_in": "r²SCAN+U (U = 1 eV on Cr)", "starting_structure": "a calculated one from the Alexandria database"}, "values": {"electron_mass_mₑ": 6.5, "electron_masses_by_direction_mₑ": {"along b": 4.7, "at 2° from c": 5.4, "at 2° from the normal to the bc plane": 15}, "electron_density_of_states_mass_mₑ": 5.6, "effective_density_of_conduction_states_at_300_K_per_cm3": 3.3e+20, "conduction_bottom_at": "near k = (0, 0.28, 0)", "distance_to_the_next_conduction_band_of_its_spin_eV": 0.04, "distance_to_the_conduction_bottom_of_the_other_spin_eV": 1.83, "hole_mass_mₑ": 2.8, "hole_masses_by_direction_mₑ": {"normal to the ab plane": 1.1, "along a": 7.9, "along b": 17}, "hole_density_of_states_mass_mₑ": 2.6, "effective_density_of_valence_states_at_300_K_per_cm3": 1e+20, "valence_top_at": "zone-boundary point k = (1, 0, 0)", "distance_to_the_next_valence_band_of_its_spin_eV": 0.29, "distance_to_the_valence_top_of_the_other_spin_eV": 1.24}, "ground_state": {"method": "r²SCAN+U", "program": "dft", "energy_above_hull_meV_per_atom": 78, "magnetic_order": "ferromagnetic"}, "notes_on_the_results": {"notes": ["HSE06 puts the conduction bottom at Γ, so the electrons' masses may differ from these.", "The gap of these bands, 0.21 eV, is well under HSE06's, 1.72, but HSE06 can overstate the gaps of such compounds, so either may be the nearer.", "The real crystal may be a metal, without these band edges.", "The remaining notes are on the crystal's structure and ground state.", "In our tests on oxides of tetravalent or pentavalent Cr, so narrow a gap in r²SCAN with a U was typically a quarter of HSE06's. So it may be several times too narrow, though the only one that we could set against measurement was too wide."], "on_the_method": {"known_error": "We have no test on magnets or on bands as narrow as its electrons', whose masses depend strongly on the functional and the U, and whose real carriers often hop as small polarons."}}, "run_times": {"this_property": ["r²SCAN+U single point with band energies, 5 runs (20 atoms, 256 k-points, spin-polarised): from 31 s (bands at 78 k-points) to 52 s (bands at 320 k-points) on 16 vCPUs (AMD EPYC), summing to 3.5 min.", "BoltzTraP2, band interpolation and Boltzmann transport (20 atoms, 6 bands, 597 irreducible k-points): 7 s on 4 vCPUs (Intel Xeon).", "Together these used 56 vCPU-minutes."]}}